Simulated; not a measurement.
{"formula": "Sc2RuGe", "space_group": "P4/mmm", "property": "relaxed structure and formation energy", "method": {"name": "r²SCAN", "program": "dft", "known_error": "On alloys and other crystals with few anions or none in our tests, it missed measured formation enthalpies by 0.05 eV per atom and volumes by 1.5% on average. Its competing phases and elements may have used any of our builds. Put on one zero, their energies agreed within 0.13 meV per atom in nine of ten, but about one magnetic run in fifty ended in another state."}, "notes": ["A learned potential took the relaxation's first steps, and DFT finished it. No distortion of lower symmetry was looked for, except any that an order of spins or orbitals brings, so the crystal may be unstable against one.", "The hull is built from a list of measured and predicted phases of these elements, in the same method. Most of those were relaxed by a learned potential and then loosely by DFT, which in a few left the potential's cell as it was.", "In our tests the cohesive energies of 22 transition metals missed by 0.4 eV per atom on average, and a compound carries its elements' errors in proportion.", "The states at the Fermi level are averaged over about 0.1 eV.", "The formation energy is relative to hcp Sc (ferromagnetic in r²SCAN, unlike the real metal; the moments lower that metal by about 40 meV per Sc atom), hcp Ru and diamond Ge.", "Our list of phases has no other structure of this formula, so none was compared."], "values": {"formation_energy_eV_per_atom": -0.711, "energy_above_hull_meV_per_atom": 88, "cohesive_energy_eV_per_atom": 5.27, "band_gap_eV": 0.0, "states_at_fermi_level_per_eV_per_atom": 0.31, "unenhanced_sommerfeld_coefficient_mJ_per_K2_per_mol_of_atoms": 0.72, "density_g_per_cm3": 6.27, "volume_Å3_per_atom": 17.44, "magnetic_order": "none", "dimensions_of_bonding": 3, "is_polar": false, "nearest_neighbours_Å": {"Sc–Ru": 2.79, "Sc–Ge": 2.88}, "neighbours": {"Sc": "4 Ru at 2.79 Å, 4 Ge at 2.88 Å and 6 Sc (1 at 3.01 and 5 at 3.32 Å)", "Ru": "8 Sc at 2.79 Å and 2 Ge at 3.16 Å", "Ge": "8 Sc at 2.88 Å and 2 Ru at 3.16 Å"}, "shortest_distances_of_other_pairs_Å": {"Ru–Ru": 3.32, "Ge–Ge": 3.32}, "lowest_mixture_of_other_formulas": [{"formula": "Sc6Ru5Ge", "space_group": "Immm", "share_of_atoms": 0.391, "formation_energy_eV_per_atom": -0.658, "structure_is_from": "Alexandria"}, {"formula": "Sc5Ge3", "space_group": "P6_3/mcm", "share_of_atoms": 0.348, "formation_energy_eV_per_atom": -0.919, "structure_is_from": "the Materials Project"}, {"formula": "ScRuGe", "space_group": "P-62m", "share_of_atoms": 0.261, "formation_energy_eV_per_atom": -0.849, "structure_is_from": "the Materials Project"}], "energy_above_that_mixture_meV_per_atom": 88}, "structure": {"cell": {"a": 3.321, "c": 6.325}, "sites": [["Sc", "2g", 0, 0, 0.2377], ["Ru", "1c", 0.5, 0.5, 0], ["Ge", "1d", 0.5, 0.5, 0.5]], "relaxed_in": "r²SCAN", "before_relaxation": {"source": "a calculated one from the Alexandria database", "space_group": "P4/mmm", "cell": {"a": 3.324, "c": 6.395}, "sites": [["Sc", "2g", 0, 0, 0.2375], ["Ru", "1c", 0.5, 0.5, 0], ["Ge", "1d", 0.5, 0.5, 0.5]]}}, "notes_on_the_results": {"notes": ["No lower state came from starting with parallel or opposed spins."]}, "run_times": {"relaxation_and_ground_state": ["The learned potential PET-MAD, first guess at the structure, which DFT may not use (4 atoms): 9 s on 4 vCPUs (AMD EPYC).", "r²SCAN single point, 10 runs: from 4 s (4 atoms, 512 k-points, light settings) to 22 s (8 atoms, 256 k-points, spin-polarised, light settings) on 4 vCPUs, summing to 1.7 min.", "r²SCAN relaxation (4 atoms, 512 k-points, 5 steps): 12 s on 4 vCPUs (AMD EPYC).", "r²SCAN relaxation (4 atoms, 3,072 k-points, 6 steps): 11 s on 16 vCPUs (AMD EPYC).", "r²SCAN single point with band energies (4 atoms, 648 k-points, bands at 269 k-points): 8 s on 4 vCPUs (AMD EPYC).", "Together these used 12 vCPU-minutes."]}}